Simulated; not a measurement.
{"formula": "TiCl2", "space_group": "P-3m1", "property": "altermagnetism and spin splitting", "method": {"name": "r²SCAN+U+rVV10 (U = 1.4 eV on Ti)", "program": "dft", "known_error": "Its classing of a given order agreed with a second analysis for all 137 antiferromagnets in our tests, so it is as sure as the calculated order and structure."}, "notes": ["These values belong to the calculated collinear order, which may well not be the real one, and another order would have others.", "The remaining notes are on the crystal's structure and ground state.", "In our tests on five chlorides and bromides, the gap in r²SCAN with a U was up to 1.5 eV too narrow.", "r²SCAN+U+rVV10 can choose the wrong magnetic order, or give one to a crystal that really has none."], "caution": "The crystal's structure or ground state is in some doubt; see the notes after the results.", "values": {"is_altermagnet": false, "largest_spin_moment_within_a_sphere_μB": 1.54}, "structure": {"cell": {"a": 3.705, "c": 5.792}, "sites": [["Ti", "1a", 0, 0, 0], ["Cl", "2d", "1/3", "2/3", 0.2416]], "relaxed_in": "r²SCAN+U+rVV10 (U = 1.4 eV on Ti)", "starting_structure": "a calculated one from the Materials Project"}, "ground_state": {"method": "r²SCAN+U+rVV10", "program": "dft", "energy_above_hull_meV_per_atom": 0, "magnetic_order": "antiferromagnetic", "kind_of_order_is_decided_in_this_method": false}, "notes_on_the_results": {"notes": ["In the calculated order, spins are opposed in 2/3 of the Ti–Ti pairs at 3.71 Å. The real crystal's pattern can be another.", "It isn't an altermagnet, since a translation takes one spin's atoms to the other's, which makes the two spins' bands the same at every k-point. None of the orders that were searched is one.", "The remaining notes are on the crystal's structure and ground state.", "The crystal's relaxation moved far from the starting structure.", "The lowest calculated mixture of competing phases rests on the fitted energy of Ti, with which that metal's compounds are usually off by 0.1 eV for each of its atoms, and seldom by over 0.3. Alloys and other metal-rich compounds of Ti are left out in r²SCAN+U+rVV10, and one of them might lower the mixture.", "The magnetic order is undecided, since the states that were compared may fill their orbitals differently.", "In its magnetic order, a distortion strains the crystal by up to 0.6%, which is averaged out in the structure that is given."]}}